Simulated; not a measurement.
{"formula": "MgScInS4", "space_group": "Imma", "property": "large polarons", "method": {"name": "r²SCAN, by Fröhlich's model and Feynman's solution of it, from the band masses, the Born charges and the vibrations at Γ", "program": "dft", "known_error": "In our tests on six simple semiconductors and halides, the electrons' coupling lay within 20% of the value that follows from measurements in five (listed by Devreese, arXiv:cond-mat/0004497) and was half of it in CuCl (whose measured phonon we took from memory), and holes, edges of d or f bands and compounds of Pb, Bi or Po weren't tested."}, "notes": ["Spin–orbit coupling is left out. Where an edge is made of the levels of In, other than s levels, it can change that carrier's mass severalfold, and the other values change with the mass.", "Masses are in electron masses, at the polar phonons' energy from each band edge, and α is the Fröhlich coupling. The model leaves out short-range forces, which can trap a carrier whatever its α.", "The remaining notes are on the crystal's structure and ground state.", "The gap in r²SCAN is typically 20 to 30% too narrow, by our tests."], "caution": "Some of these results are doubtful; see the notes after them.", "structure": {"cell": {"a": 7.534, "b": 7.568, "c": 10.73}, "sites": [["Mg", "4c", 0.25, 0.25, 0.25], ["Sc", "4a", 0, 0, 0], ["In", "4e", 0, 0.25, 0.6333], ["S", "8h", 0, 0.0198, 0.2393], ["S", "8i", 0.2349, 0.25, 0.0064]], "relaxed_in": "r²SCAN", "starting_structure": "a calculated one from the Alexandria database"}, "values": {"electron_frohlich_coupling": 0.805, "electron_polaron_binding_meV": 34, "electron_polaron_mass_m_e": 0.29, "hole_frohlich_coupling": null, "hole_polaron_binding_meV": null, "hole_polaron_mass_m_e": null, "mean_longitudinal_polar_phonon_meV": 41}, "ground_state": {"method": "r²SCAN", "program": "dft", "energy_above_hull_meV_per_atom": 9, "magnetic_order": "none"}, "notes_on_the_results": {"notes": ["ε∞ is 6.18 and ε₀ is 13.4, and 1/ε∞ − 1/ε₀, as a mean over directions, is 0.0873. The longitudinal polar modes that screen most lie between 31 and 50 meV.", "Electrons, at Γ: the conductivity mass is 0.25, and α uses ⟨√m⟩² = 0.25. Summed over the polar modes, α is 0.80, and with a mean phonon of 41 meV the length √(ħ/2mω) is 19.3 Å. The polaron is bound by 33.6 meV, and its mass is 0.29.", "Holes, at Γ: the conductivity mass is 1.1, and α uses ⟨√m⟩² = 1.1, over 2 bands. Summed over the polar modes, α is 1.70, and with a mean phonon of 41 meV the length √(ħ/2mω) is 9.2 Å. The polaron is bound by 71.5 meV, and its mass is 1.6. The bands' mixing, which is left out, would make the polaron heavier. By direction and band, the masses run from about 0.28 to 3.3 or more, so one mass stands for them only roughly. The conductivity mass and the polaron's mass are unsure, since they depend on how the band is interpolated and averaged between the calculated directions. The band is no ellipsoid, and by a rough estimate its warping could change the polaron's mass by a tenth to a fifth. None of these numbers for the holes counts as a value, since in r²SCAN another valley, or a flat stretch of the band, lies within 0.05 eV of their edge, and the model leaves that out. By another interpolation of the bands, summed over the whole zone with any other valleys, the conductivity mass is about 1.0 instead.", "Each band within 0.12 eV of an edge is calculated out to 0.4 Å⁻¹ from it, and interpolated smoothly between the calculated directions. The conductivity mass is from the carriers' mean squared speed in those bands, by Boltzmann's weights. Their kT is set to two fifths of the phonons' energy, so that a parabolic band's current would be carried at that energy.", "For the coupling and the range of masses, a band is taken as a parabola in each direction, which understates α and the polaron's mass where it flattens further out. Where it doesn't reach the phonons' energy, the parabola is fitted where it comes nearest to that, and is rough. In the coupling, a split-off band counts by its Boltzmann factor at 300 K, or is left out if it's over 0.04 eV away and flat in some direction. A polaron's mass is the conductivity mass times the factor that Feynman's whole solution gives for the ellipsoid that best fits its band.", "With so narrow a calculated gap, ε∞ and a light band's mass can be far off, and the polarons' values with them."]}, "run_times": {"this_property": ["r²SCAN DFPT Γ-point phonons, permittivity and Born charges with their ground state (14 atoms, 72 k-points, further k-points of its own for the field's response): 76 s on 16 vCPUs (Intel Xeon).", "r²SCAN single point with band energies (14 atoms, 3×3×3 k-mesh, bands at 56 k-points): 10 s on 16 vCPUs (Intel Xeon).", "Together these used 23 vCPU-minutes."]}}